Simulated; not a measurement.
{"formula": "CdSiP2", "space_group": "I-42d", "property": "the electronic and static permittivities, Born charges and optical vibrations at Γ", "method": {"name": "the dielectric response, starting from the crystal as relaxed in PBE0", "program": "our DFT code", "run_in": "PBE0", "by_quantity": ["birefringence: PBE0, of the electrons alone, at long wavelengths; in size", "refractive index: PBE0, of the electrons alone, at long wavelengths"], "in_general": "Perturbation theory gives the electronic permittivity and, except in most magnets, the Born charges. Where it can't take the ground state's functional, another stands in. Harmonic vibrations give the ions' part. Against measurements, r²SCAN's electronic permittivity was typically 5% off (HSE06's 2%), at worst 31% high or 66% low, and the top frequency 3%. Across 120 crystals, r²SCAN's static permittivity was typically 4% off below 20, and 21% above. Our DFT code gives the electrons' response and force constants. A repeat uses VASP. Our own scripts take slopes where runs give only forces or Berry phases, impose symmetry and sum rules, find the modes, and apply Gonze and Lee's formulas.", "caveats": ["Our DFT code calculated the response to a field and the vibrations at Γ by perturbation theory in PBE0, for the relaxed crystal. The force constants come from a coarser k-mesh than usual, and are corrected by the change that r²SCAN shows between the two. The field's k-mesh was a little too coarse. So the response is corrected by two thirds of the change that r²SCAN shows from that mesh to a converged one, since HSE06's electronic permittivity changed by about that share in our tests.", "Those differ slightly, which adds to the error of any difference between the runs, and can by itself fail a check."]}, "values": {"electronic_permittivity": 8.78, "static_permittivity": 11.1, "refractive_index": 2.962, "birefringence": 0.045, "lowest_optical_vibration_at_Γ_in_cm⁻¹": 71, "highest_vibration_at_Γ_without_the_longitudinal_shift_in_cm⁻¹": 492, "highest_vibration_at_Γ_with_the_longitudinal_shift_in_cm⁻¹": 518}, "structure": {"cell": {"a": 5.69, "c": 10.485}, "sites": [["Cd", "4a", 0, 0, 0], ["Si", "4b", 0, 0, 0.5], ["P", "8d", 0.2966, 0.25, 0.125]], "relaxed_in": "PBE0", "starting_structure": "a calculated one from the Open Quantum Materials Database"}, "notes_on_the_results": {"notes": ["Our DFT code calculated the response to a field and the vibrations at Γ by perturbation theory in PBE0, for the relaxed crystal. The force constants come from a coarser k-mesh than usual, and are corrected by the change that r²SCAN shows between the two. The field's k-mesh was a little too coarse. So the response is corrected by two thirds of the change that r²SCAN shows from that mesh to a converged one, since HSE06's electronic permittivity changed by about that share in our tests. Uncorrected, its mean is 8.66.", "Electronic permittivity ε∞, with the ions held: 8.86 in the plane of a and b and 8.60 along c, with a mean of 8.78. Well below the gap and above the vibrations, the mean gives a refractive index of 2.962, and the birefringence is 0.045, with the lower index for a field along c.", "Born charges in e, as means over directions: Cd +2.00 (principal values +1.67, +2.17 and +2.17), Si +2.30, P −2.15 (principal values −2.44, −2.14 and −1.87).", "Static permittivity, with the ions free and the cell held: 11.3 in the plane of a and b and 10.8 along c, with a mean of 11.1. Of the 2.36 that the ions add to the mean, 0.56 comes from the vibration at 492 cm⁻¹ (kinetic energy 53% Si and 47% P), 0.54 from that at 156 cm⁻¹ (36% Cd, 33% P and 30% Si) and 0.37 from that at 301 cm⁻¹ (85% P). The polar vibrations' mean frequency, weighted by what each adds and taken over inverse squares, is 236 cm⁻¹. That leaves out those under 113 cm⁻¹, which together add only 0.02.", "Optical vibrations at Γ, without the longitudinal shift, in cm⁻¹: 71* (×2), 90, 113*, 156* (×2), 254* (×2), 283* (×2), 299, 301*, 319, 327, 390, 452, 456* (×2), 492* (×2), 492*. Those marked * are infrared-active. The lowest one's kinetic energy is 83% Cd and 15% P, and the highest one's 55% P and 45% Si. With the field that a long polar wave brings, the highest frequency in any direction is 518 cm⁻¹, and that vibration's kinetic energy is 54% Si and 45% P."]}, "run_times": {"this_calculation": ["Our DFT code, PBE0 DFPT Γ-point phonons with their ground state (8 atoms, 75 k-points): 8.5 min on 32 vCPUs (Intel Xeon).", "Our DFT code, r²SCAN DFPT Γ-point phonons with their ground state, 2 runs (8 atoms): 9 s (75 k-points) and 15 s (5×5×5 k-mesh) on 16 vCPUs (AMD EPYC).", "Our DFT code, PBE0 single point (8 atoms, 3×3×3 k-mesh): 6 s on 16 vCPUs (AMD EPYC).", "Our DFT code, PBE0 DFPT permittivity and Born charges with their ground state (8 atoms, 3×3×3 k-mesh): 62 s on 16 vCPUs (AMD EPYC).", "Our DFT code, PBE0 DFPT permittivity and Born charges with their ground state (8 atoms, 5×5×5 k-mesh): 2.6 min on 32 vCPUs (AMD EPYC).", "Our DFT code, r²SCAN DFPT permittivity and Born charges with their ground state (8 atoms, 3×3×3 k-mesh): 36 s on 4 vCPUs (Intel Xeon).", "Our DFT code, r²SCAN DFPT permittivity and Born charges with their ground state (8 atoms, 5×5×5 k-mesh): 34 s on 16 vCPUs (AMD EPYC).", "Our DFT code, r²SCAN DFPT permittivity and Born charges with their ground state (8 atoms, 5×5×5 k-mesh, 5×5×5 k-mesh for the density and further k-points of its own for the field's response): 10 s on 16 vCPUs (AMD EPYC).", "Together these used 6.6 vCPU-hours."]}}